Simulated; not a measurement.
{"formula": "HfMn4Ga", "space_group": "F-43m", "property": "Bader charges", "method": {"name": "r²SCAN, with Bader's analysis of the density", "program": "our DFT code", "known_error": "In our tests on over 100 crystals, our DFT code's and VASP's mean charges of an element differed by 0.01 e in the median, and by about 0.3 e at most, in perchlorates, where our DFT code's match a calculation with all the electrons."}, "notes": ["A Bader charge is not an oxidation state: in a salt it's usually smaller, and in an alloy it also counts how the atoms share the space.", "Our own script averages the atoms' charges, and gives any maximum of the density on a bond between two like atoms of a non-metal or metalloid to those atoms.", "Electrons between the atoms, as in an electride, count as an atom's unless the density has a maximum there.", "The values leave out spin–orbit coupling.", "The remaining notes are on the crystal's structure and ground state.", "r²SCAN can give a metal moments that are too large, or that the real one lacks, and can choose the wrong order."], "caution": "The crystal's structure or ground state is in some doubt; see the notes after the results.", "structure": {"cell": {"a": 7.013}, "sites": [["Hf", "4a", 0, 0, 0], ["Mn", "16e", 0.6234, 0.6234, 0.6234], ["Ga", "4c", 0.25, 0.25, 0.25]], "relaxed_in": "r²SCAN", "starting_structure": "a calculated one from the Alexandria database"}, "values": {"mean_charges_e": {"Hf": 1.34, "Mn": -0.26, "Ga": -0.3}, "mean_basin_volumes_Å3": {"Hf": 14.5, "Mn": 13.7, "Ga": 16.8}}, "ground_state": {"method": "r²SCAN", "program": "our DFT code", "energy_above_hull_meV_per_atom": 126, "magnetic_order": "antiferromagnetic"}, "notes_on_the_results": {"notes": ["The remaining notes are on the crystal's structure and ground state.", "In its magnetic order, a distortion strains the crystal by up to 0.9% and shifts atoms by up to 0.03 Å, which is averaged out in the structure that is given."]}, "run_times": {"this_property": ["Our DFT code, r²SCAN single point with Bader charges (12 atoms, 490 k-points, spin-polarised): 33 s on 16 vCPUs (AMD EPYC)."]}}